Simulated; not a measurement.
{"formula": "Hf6Ru7Ga16", "space_group": "Fm-3m", "property": "orbital make-up of the electronic states", "method": {"name": "r²SCAN, with Löwdin's projections of the states", "program": "our DFT code", "known_error": "In our tests on 61 crystals, our DFT code and VASP agreed within 0.05 eV on a centre and 1 point on a share nine times in ten, but another choice of orbitals often changes a share by 10 to 60% of itself, and typically moves a centre by 0.1 eV, or by 0.3 for an early metal's d and 0.7 for a metal's p."}, "notes": ["Our DFT code projects the states on free atoms' orbitals, made orthogonal by Löwdin's method, and our own script averages over energy, so counts and shares are approximate.", "A shell's centre is the mean energy of the middle 80% of its filled states, over all its element's atoms, and its marks are the means around their 10% and 90% points. Its count includes its share of the bonds, so a formally empty shell has one too.", "Energies are from the Fermi level, and states are counted down to −12 eV, or −17 for Hf 5d, Ga 4s and Ga 4p. A shell may have gaps between its marks, so its centre is a mean and needn't be a level. Weight in a distant band can pull a mark far out, and the centre too.", "Densities of states are of both spins, and are converged to about 5%, except beside narrow peaks and in dips. Those at the Fermi level are averaged over about 0.1 eV, so beside a steep edge they take in its tail.", "The rest of the states lies in shells that aren't named, such as most elements' outer s, or in no orbital, as between the atoms. Most metals' empty p shells aren't projected on, so their neighbours' counts and shares take in part of that weight.", "These states are calculated without spin–orbit coupling, which would split Hf 5d."], "values": {"filled_shells": {"Hf 5d": {"electrons_per_atom": 3.1, "centre_eV": -2.59, "lower_mark_eV": -6.9, "upper_mark_eV": -0.4}, "Ru 4d": {"electrons_per_atom": 7.5, "centre_eV": -2.5, "lower_mark_eV": -5.2, "upper_mark_eV": -0.8}, "Ga 4s": {"electrons_per_atom": 1.0, "centre_eV": -7.45, "lower_mark_eV": -10.1, "upper_mark_eV": -3.8}, "Ga 4p": {"electrons_per_atom": 2.1, "centre_eV": -3.89, "lower_mark_eV": -8.3, "upper_mark_eV": -0.9}}, "states_at_the_fermi_level_per_eV_per_atom": 0.44, "mean_states_per_eV_per_atom_in_ranges_from_the_fermi_level": {"−1.5 to 0 eV": 0.59, "−0.3 to 0 eV": 0.35, "0 to 0.3 eV": 0.58, "0 to 1.5 eV": 0.42}, "shares_at_the_fermi_level_percent": {"Hf 5d": 36, "Ru 4d": 33, "Ga 4p": 21, "Ga 4s": 6, "the rest": 4}, "states_at_the_fermi_level_per_eV_per_atom_of_its_element": {"Hf 5d": 0.77, "Ru 4d": 0.6, "Ga 4s": 0.047, "Ga 4p": 0.17}}, "structure": {"cell": {"a": 12.26}, "sites": [["Hf", "24e", 0.2852, 0, 0], ["Ru", "4a", 0, 0, 0], ["Ru", "24d", 0, 0.25, 0.25], ["Ga", "32f", 0.1235, 0.1235, 0.1235], ["Ga", "32f", 0.345, 0.345, 0.345]], "relaxed_in": "r²SCAN", "starting_structure": "a calculated one from the Open Quantum Materials Database"}, "ground_state": {"method": "r²SCAN", "program": "our DFT code", "energy_above_hull_meV_per_atom": 94, "magnetic_order": "none"}, "notes_on_the_results": {"notes": ["Within 1.5 eV of the Fermi level the density of states, per eV and atom and averaged over about 0.1 eV, is highest (0.89) at −1.45 eV. It stays above half of that from −2.33 to −0.23 eV, which reaches beyond those 1.5 eV. Within 1.5 eV of the Fermi level it is lowest (0.25) at +0.80 eV."]}, "run_times": {"this_property": ["Our DFT code, r²SCAN single point with density of states (29 atoms, 5×5×5 k-mesh, 10×10×10 k-mesh for the density of states): 58 s on 16 vCPUs (AMD EPYC)."]}}